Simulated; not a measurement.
{"formula": "SnSi2Se6", "space_group": "C2/c", "property": "relaxed structure and formation energy", "method": {"name": "r²SCAN+rVV10", "program": "dft"}, "notes": ["A learned potential took the relaxation's first steps, and DFT finished it. No distortion of lower symmetry was looked for, except any that an order of spins or orbitals brings, so the crystal may be unstable against one.", "The values with spin–orbit coupling rest on a further run, with no atom moved. All the others leave it out.", "The hull is built from a list of measured and predicted phases of these elements, in the same method. Most of those were relaxed by a learned potential and then loosely by DFT, which in a few left the potential's cell as it was.", "A label such as Se1 counts that element's sites, in the structure's order.", "The formation energy is relative to grey Sn, diamond Si and trigonal Se.", "Our list of phases has no other structure of this formula, so none was compared.", "The gap in r²SCAN+rVV10 is typically 20 to 30% too narrow, by our tests."], "structure": {"cell": {"a": 13.314, "b": 13.393, "c": 6.089, "beta": 115.99}, "sites": [["Sn", "4e", 0, 0.2009, 0.25], ["Si", "8f", 0.2087, 0.4206, 0.3188], ["Se", "8f", 0.1092, 0.0817, 0.6097], ["Se", "8f", 0.1299, 0.2811, 0.094], ["Se", "8f", 0.1471, 0.4304, 0.6126]], "relaxed_in": "r²SCAN+rVV10", "before_relaxation": {"source": "a calculated one from the Alexandria database", "space_group": "C2/c", "cell": {"a": 13.561, "b": 13.832, "c": 6.235, "beta": 116.11}, "sites": [["Sn", "4e", 0, 0.2059, 0.25], ["Si", "8f", 0.2132, 0.422, 0.3295], ["Se", "8f", 0.1062, 0.0844, 0.5999], ["Se", "8f", 0.132, 0.2864, 0.1058], ["Se", "8f", 0.1539, 0.4326, 0.6226]]}}, "values": {"formation_energy_eV_per_atom": -0.422, "energy_above_hull_meV_per_atom": 62, "cohesive_energy_eV_per_atom": 3.68, "band_gap_eV": 1.5, "gap_is_direct": false, "least_direct_gap_eV": 1.63, "density_g_per_cm3": 4.41, "volume_Å3_per_atom": 27.11, "magnetic_order": "none", "formation_energy_with_spin_orbit_eV_per_atom": -0.42, "band_gap_with_spin_orbit_eV": 1.49, "least_direct_gap_with_spin_orbit_eV": 1.56, "dimensions_of_bonding": 3, "is_polar": false, "nearest_neighbours_Å": {"Si–Se": 2.27, "Sn–Se": 2.55}, "neighbours": {"Sn": "4 Se (2 at 2.55 and 2 at 2.58 Å) [SnSe₄ tetrahedron, angles 100 to 130°]", "Si": "4 Se (2 at 2.27, 1 at 2.28 and 1 at 2.31 Å) [SiSe₄ tetrahedron, angles 102 to 125°]", "Se1": "1 Si at 2.27 Å and 1 Sn at 2.58 Å (Si–Se–Sn 109°)", "Se2": "1 Si at 2.28 Å and 1 Sn at 2.55 Å (Si–Se–Sn 109°)", "Se3": "2 Si at 2.27 and 2.31 Å (108° apart)"}, "shortest_distances_of_other_pairs_Å": {"Si–Si": 3.71, "Sn–Si": 3.94}, "lowest_mixture_of_other_formulas": [{"formula": "SiSe2", "space_group": "P2_1/c", "share_of_atoms": 0.667, "formation_energy_eV_per_atom": -0.504, "structure_is_by_analogy": true}, {"formula": "SnSe2", "space_group": "P-3m1", "share_of_atoms": 0.333, "formation_energy_eV_per_atom": -0.443, "structure_is_from": "the Materials Project"}], "energy_above_that_mixture_meV_per_atom": 62}, "notes_on_the_results": {"notes": ["Through its 4 Se, Sn shares corners with 4 Si. Through its 4 Se, Si shares corners with 2 Sn and 2 Si (Si–Se–Si 108°).", "The SiSe₂ in the mixture lies 15 meV per atom below a measured form, which is in space group Ibam (COD 2107125).", "No moments survive from a start with parallel spins.", "The band gap is indirect, from a point near k = (0.67, 0, −0.33) to Γ. The least direct gap lies at Γ. Here k is in the reciprocal axes of the conventional cell."], "on_the_method": {"known_error": "On compounds with a large volume per atom in our tests, it missed measured formation enthalpies by 0.06 eV per atom and volumes by 1.7% on average. Its competing phases and elements may have used any of our builds. Put on one zero, their energies agreed within 0.13 meV per atom in nine of ten, but about one magnetic run in fifty ended in another state."}}, "run_times": {"relaxation_and_ground_state": ["The learned potential PET-MAD, first guess at the structure, which DFT may not use (18 atoms): 13 s on 4 vCPUs (AMD EPYC).", "r²SCAN+rVV10 single point, 2 runs (18 atoms): 11 s (24 k-points, spin-polarised) and 17 s (90 k-points) on 16 vCPUs (AMD EPYC).", "r²SCAN+rVV10 single point (18 atoms, 18 k-points): 16 s on 4 vCPUs (AMD EPYC).", "r²SCAN+rVV10 relaxation (18 atoms, 24 k-points, 7 steps): 16 s on 16 vCPUs (AMD EPYC).", "r²SCAN+rVV10 single point with band energies, 2 runs (18 atoms, 24 k-points): 15 s (bands at 39 k-points) and 16 s (bands at 70 k-points) on 16 vCPUs (AMD EPYC).", "r²SCAN+rVV10+SOC single point with band energies (18 atoms, 18 k-points, bands at 11 k-points): 17 s on 16 vCPUs (AMD EPYC).", "Together these used 26 vCPU-minutes."]}}